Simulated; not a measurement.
{"formula": "Au3SnP7", "space_group": "P2_1/m", "property": "Bader charges", "method": {"name": "r²SCAN, with Bader's analysis of the density", "program": "our DFT code", "known_error": "In our tests on over 100 crystals, our DFT code's and VASP's mean charges of an element differed by 0.01 e in the median, and by about 0.3 e at most, in perchlorates, where our DFT code's match a calculation with all the electrons."}, "notes": ["Sites are numbered by element in the order of the structure's list, and are given only where an element's atoms differ by 0.05 e or more.", "A Bader charge is not an oxidation state: in a salt it's usually smaller, and in an alloy it also counts how the atoms share the space.", "Our own script averages the atoms' charges, and gives any maximum of the density on a bond between two like atoms of a non-metal or metalloid to those atoms.", "The values leave out spin–orbit coupling.", "The remaining notes are on the crystal's structure and ground state.", "The ground state's two gaps alone don't show whether spin–orbit coupling has inverted the bands."], "caution": "The crystal's structure or ground state is in some doubt; see the notes after the results.", "structure": {"cell": {"a": 6.331, "b": 11.06, "c": 6.449, "beta": 108.72}, "sites": [["Au", "2e", 0.0715, 0.25, 0.3157], ["Au", "4f", 0.3146, 0.6, 0.6881], ["Sn", "2e", 0.69, 0.25, 0.9585], ["P", "2e", 0.2635, 0.25, 0.7146], ["P", "4f", 0.1653, 0.0788, 0.8337], ["P", "4f", 0.2004, 0.5882, 0.2908], ["P", "4f", 0.2812, 0.0917, 0.195]], "relaxed_in": "r²SCAN", "starting_structure": "a calculated one from the Materials Project"}, "values": {"mean_charges_e": {"Au": -0.21, "Sn": 0.99, "P": -0.05}, "charges_of_unlike_sites_e": {"P1": -0.15, "P2": 0.0, "P3": -0.16, "P4": 0.05}, "mean_basin_volumes_Å3": {"Au": 22.8, "Sn": 18.8, "P": 18.1}}, "ground_state": {"method": "r²SCAN", "program": "our DFT code", "energy_above_hull_meV_per_atom": 0, "magnetic_order": "none"}, "notes_on_the_results": {"notes": ["The remaining notes are on the crystal's structure and ground state.", "In r²SCAN, a gap as narrow as this crystal's is often half the real one, or less."]}, "run_times": {"this_property": ["Our DFT code, r²SCAN single point with Bader charges (22 atoms, 108 k-points): 14 s on 16 vCPUs (AMD EPYC)."]}}